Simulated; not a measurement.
{"material": "amorphous Al₀.₈In₀.₂O₁.₅ on 4H-SiC", "family": "amorphous insulators on GaN and silicon carbide", "design": {"channel": "4H-SiC", "host": "Al", "guest": "In", "share": 0.2, "nitrogen": 0}, "what": "one periodic stack of amorphous Al₀.₈In₀.₂O₁.₅ and 4H-SiC(0001), with two interfaces", "formula": "Al37In9C120H24O81Si120", "method": "Quenched from the melt with the learned potential PET-MAD, and partly relaxed in r²SCAN with the channel's inner planes held. The barriers use this stack's line-up, HSE06 edges for the channel, and dielectric-dependent PBE0 edges for the vibrating glass. The channel is two mirrored halves, whose backs are capped with hydrogen and face each other across a gap.", "check_against_measurements": {"summary": "Barriers for holes were compared with 18 photoemission values from three groups, mostly of simple oxides on GaN. A change of insulator within one group's values was 0.63 eV off, against 1.03 eV for predicting no change, but among the metal oxides alone it was hardly better than predicting no change. Barriers for electrons failed the same check (1.6 eV off, no better than no change), and oxynitrides, the interface's own dipole and the other properties are unchecked.", "properties": {"barrier for holes": {"bar": "missed, with an error in a change of 0.63 eV, where 0.5 was allowed and predicting no change gives 1.03", "least_change_taken_as_resolved": "0.65 eV"}}, "failed": {"barrier for electrons": "an error in a change of 1.63 eV, against a bar of 0.50 and 1.60 for predicting no change"}}, "known_limit": "Against 12 measured cases on GaN and SiC, ten of this method's conduction edges were within about 0.8 eV, as often high as low. MgO's was about 3 eV too low, and that of an oxide of Al and Ti 1.5 eV too high. So a change in the barrier for electrons between insulators was no better than predicting none.", "caveats": ["By our own rule, a cell is partly crystallised if its cations' strongest Bragg peak is over half a perfect crystal's. Glassy ones have 0.15 to 0.4 of it, and some lie between.", "The hybrid's gaps of these glasses can miss those of real films by about 2 eV either way. Silica's is 9.9 eV against a measured 8.9 (Afanas'ev and Stesmans, 2000), and MgO's barriers on GaN are 2.3 eV for holes and 0.1 for electrons, against a measured 1.2 and 2.8 (Supardan and colleagues, 2019)."], "against_photoemission": "This very pair wasn't compared. In the check's Al₂O₃ on 4H-SiC, the insulator's conduction edge over the channel's valence edge is 0.82 eV below one group's measured value, and the barrier for holes is 0.71 eV above one group's measured value. This design may miss by another amount.", "quench_ps": 14.1, "partly_crystallised": false, "strongest_bragg_peak_of_the_cations": 0.295, "barriers_ev": {"electrons": -0.0, "holes": 2.438}, "r2scan_gap_at_one_k_point_ev": 0.021, "largest_force_left_ev_angstrom": 0.049, "structure_from_learned_potential": {"lattice_angstrom": [[9.228, 5.328, 0.0], [-9.228, 5.328, 0.0], [0.0, 0.0, 44.691]], "sites_fractional": [["Si", 0.0025, 0.502, 0.6143], ["Si", 0.1655, 0.8356, 0.6146], ["Si", 0.0036, 0.0018, 0.6144], ["Si", 0.17, 0.3413, 0.6137], ["Si", 0.3394, 0.6723, 0.6133], ["Si", 0.3355, 0.1752, 0.6145], ["Si", 0.502, 0.5033, 0.6121], ["Si", 0.6678, 0.8348, 0.613], ["Si", 0.5039, 0.002, 0.6139], ["Si", 0.6647, 0.3373, 0.6142], ["Si", 0.8355, 0.6712, 0.6129], ["Si", 0.8402, 0.1747, 0.6146], ["C", 0.1702, 0.6702, 0.6], ["C", 0.3356, 0.0042, 0.6008], ["C", 0.1669, 0.1708, 0.5998], ["C", 0.3364, 0.5046, 0.5985], ["C", 0.5031, 0.8369, 0.5984], ["C", 0.5019, 0.3376, 0.5982], ["C", 0.6684, 0.6695, 0.5984], ["C", 0.8358, 0.0042, 0.6004], ["C", 0.6706, 0.1716, 0.6003], ["C", 0.8347, 0.5026, 0.5999], ["C", 0.0015, 0.8365, 0.5985], ["C", 0.0027, 0.3366, 0.5987], ["Si", 0.1672, 0.6673, 0.5576], ["Si", 0.3335, 0.0007, 0.558], ["Si", 0.1665, 0.1672, 0.5576], ["Si", 0.3335, 0.5005, 0.5568], ["Si", 0.5003, 0.8338, 0.5568], ["Si", 0.5003, 0.3339, 0.5568], ["Si", 0.6669, 0.667, 0.5567], ["Si", 0.8339, 0.001, 0.5576], ["Si", 0.6675, 0.1677, 0.5576], ["Si", 0.8335, 0.5003, 0.5575], ["Si", 0.0004, 0.834, 0.557], ["Si", 0.0003, 0.3336, 0.5571], ["C", 0.1667, 0.5, 0.5429], ["C", 0.3333, 0.8333, 0.5429], ["C", 0.1667, 1.0, 0.5429], ["C", 0.3333, 0.3333, 0.5429], ["C", 0.5, 0.6667, 0.5429], ["C", 0.5, 0.1667, 0.5429], ["C", 0.6667, 0.5, 0.5429], ["C", 0.8333, 0.8333, 0.5429], ["C", 0.6667, 1.0, 0.5429], ["C", 0.8333, 0.3333, 0.5429], ["C", 0.0, 0.6667, 0.5429], ["C", 0.0, 0.1667, 0.5429], ["Si", 0.1667, 0.5, 0.5005], ["Si", 0.3333, 0.8333, 0.5005], ["Si", 0.1667, 1.0, 0.5005], ["Si", 0.3333, 0.3333, 0.5005], ["Si", 0.5, 0.6667, 0.5005], ["Si", 0.5, 0.1667, 0.5005], ["Si", 0.6667, 0.5, 0.5005], ["Si", 0.8333, 0.8333, 0.5005], ["Si", 0.6667, 1.0, 0.5005], ["Si", 0.8333, 0.3333, 0.5005], ["Si", 0.0, 0.6667, 0.5005], ["Si", 0.0, 0.1667, 0.5005], ["C", 0.1667, 0.6667, 0.4864], ["C", 0.3333, 0.0, 0.4864], ["C", 0.1667, 0.1667, 0.4864], ["C", 0.3333, 0.5, 0.4864], ["C", 0.5, 0.8333, 0.4864], ["C", 0.5, 0.3333, 0.4864], ["C", 0.6667, 0.6667, 0.4864], ["C", 0.8333, 0.0, 0.4864], ["C", 0.6667, 0.1667, 0.4864], ["C", 0.8333, 0.5, 0.4864], ["C", 0.0, 0.8333, 0.4864], ["C", 0.0, 0.3333, 0.4864], ["Si", 0.1667, 0.6667, 0.4442], ["Si", 0.3333, 0.0, 0.4442], ["Si", 0.1667, 0.1667, 0.4442], ["Si", 0.3333, 0.5, 0.4442], ["Si", 0.5, 0.8333, 0.4442], ["Si", 0.5, 0.3333, 0.4442], ["Si", 0.6667, 0.6667, 0.4442], ["Si", 0.8333, 0.0, 0.4442], ["Si", 0.6667, 0.1667, 0.4442], ["Si", 0.8333, 0.5, 0.4442], ["Si", 0.0, 0.8333, 0.4442], ["Si", 0.0, 0.3333, 0.4442], ["C", 1.0, 0.5, 0.4302], ["C", 0.1667, 0.8333, 0.4302], ["C", 0.0, 0.0, 0.4302], ["C", 0.1667, 0.3333, 0.4302], ["C", 0.3333, 0.6667, 0.4302], ["C", 0.3333, 0.1667, 0.4302], ["C", 0.5, 0.5, 0.4302], ["C", 0.6667, 0.8333, 0.4302], ["C", 0.5, 1.0, 0.4302], ["C", 0.6667, 0.3333, 0.4302], ["C", 0.8333, 0.6667, 0.4302], ["C", 0.8333, 0.1667, 0.4302], ["Si", 1.0, 0.5, 0.3878], ["Si", 0.1667, 0.8333, 0.3878], ["Si", 0.0, 0.0, 0.3878], ["Si", 0.1667, 0.3333, 0.3878], ["Si", 0.3333, 0.6667, 0.3878], ["Si", 0.3333, 0.1667, 0.3878], ["Si", 0.5, 0.5, 0.3878], ["Si", 0.6667, 0.8333, 0.3878], ["Si", 0.5, 1.0, 0.3878], ["Si", 0.6667, 0.3333, 0.3878], ["Si", 0.8333, 0.6667, 0.3878], ["Si", 0.8333, 0.1667, 0.3878], ["C", 0.1667, 0.6667, 0.3737], ["C", 0.3333, 0.0, 0.3737], ["C", 0.1667, 0.1667, 0.3737], ["C", 0.3333, 0.5, 0.3737], ["C", 0.5, 0.8333, 0.3737], ["C", 0.5, 0.3333, 0.3737], ["C", 0.6667, 0.6667, 0.3737], ["C", 0.8333, 0.0, 0.3737], ["C", 0.6667, 0.1667, 0.3737], ["C", 0.8333, 0.5, 0.3737], ["C", 0.0, 0.8333, 0.3737], ["C", 0.0, 0.3333, 0.3737], ["H", 0.1667, 0.6667, 0.3498], ["H", 0.3333, 0.0, 0.3498], ["H", 0.1667, 0.1667, 0.3498], ["H", 0.3333, 0.5, 0.3498], ["H", 0.5, 0.8333, 0.3498], ["H", 0.5, 0.3333, 0.3498], ["H", 0.6667, 0.6667, 0.3498], ["H", 0.8333, 0.0, 0.3498], ["H", 0.6667, 0.1667, 0.3498], ["H", 0.8333, 0.5, 0.3498], ["H", 0.0, 0.8333, 0.3498], ["H", 0.0, 0.3333, 0.3498], ["Si", 0.0026, 0.503, 0.9987], ["Si", 0.1668, 0.8349, 1.0], ["Si", 0.9929, 0.9962, 0.9981], ["Si", 0.1672, 0.3367, 0.9987], ["Si", 0.3313, 0.6677, 0.9987], ["Si", 0.3333, 0.1641, 0.9999], ["Si", 0.4983, 0.4954, 0.0002], ["Si", 0.6618, 0.8286, 0.001], ["Si", 0.5021, 0.0034, 0.9993], ["Si", 0.6658, 0.3321, 0.0003], ["Si", 0.8377, 0.6686, 0.9988], ["Si", 0.8368, 0.1752, 0.0015], ["C", 0.166, 0.6683, 0.0137], ["C", 0.3337, 0.9991, 0.0141], ["C", 0.1639, 0.1659, 0.0119], ["C", 0.334, 0.5017, 0.0134], ["C", 0.4969, 0.8336, 0.0137], ["C", 0.4991, 0.331, 0.0147], ["C", 0.6667, 0.6629, 0.014], ["C", 0.8315, 0.002, 0.0135], ["C", 0.6673, 0.1677, 0.0149], ["C", 0.8342, 0.4994, 0.0131], ["C", 0.0015, 0.8366, 0.0141], ["C", 0.0041, 0.3382, 0.0146], ["Si", 0.1664, 0.6669, 0.056], ["Si", 0.3334, 0.9996, 0.0562], ["Si", 0.1658, 0.1663, 0.0553], ["Si", 0.3334, 0.5004, 0.0559], ["Si", 0.4989, 0.8333, 0.056], ["Si", 0.5, 0.333, 0.0565], ["Si", 0.6667, 0.6655, 0.0561], ["Si", 0.8334, 0.0004, 0.056], ["Si", 0.6666, 0.1667, 0.0566], ["Si", 0.8337, 0.5, 0.0557], ["Si", 0.0004, 0.8343, 0.0561], ["Si", 0.0011, 0.3346, 0.0564], ["C", 0.1667, 0.5, 0.0703], ["C", 0.3333, 0.8333, 0.0703], ["C", 0.1667, 1.0, 0.0703], ["C", 0.3333, 0.3333, 0.0703], ["C", 0.5, 0.6667, 0.0703], ["C", 0.5, 0.1667, 0.0703], ["C", 0.6667, 0.5, 0.0703], ["C", 0.8333, 0.8333, 0.0703], ["C", 0.6667, 1.0, 0.0703], ["C", 0.8333, 0.3333, 0.0703], ["C", 0.0, 0.6667, 0.0703], ["C", 0.0, 0.1667, 0.0703], ["Si", 0.1667, 0.5, 0.1127], ["Si", 0.3333, 0.8333, 0.1127], ["Si", 0.1667, 1.0, 0.1127], ["Si", 0.3333, 0.3333, 0.1127], ["Si", 0.5, 0.6667, 0.1127], ["Si", 0.5, 0.1667, 0.1127], ["Si", 0.6667, 0.5, 0.1127], ["Si", 0.8333, 0.8333, 0.1127], ["Si", 0.6667, 1.0, 0.1127], ["Si", 0.8333, 0.3333, 0.1127], ["Si", 0.0, 0.6667, 0.1127], ["Si", 0.0, 0.1667, 0.1127], ["C", 0.1667, 0.6667, 0.1268], ["C", 0.3333, 0.0, 0.1268], ["C", 0.1667, 0.1667, 0.1268], ["C", 0.3333, 0.5, 0.1268], ["C", 0.5, 0.8333, 0.1268], ["C", 0.5, 0.3333, 0.1268], ["C", 0.6667, 0.6667, 0.1268], ["C", 0.8333, 0.0, 0.1268], ["C", 0.6667, 0.1667, 0.1268], ["C", 0.8333, 0.5, 0.1268], ["C", 0.0, 0.8333, 0.1268], ["C", 0.0, 0.3333, 0.1268], ["Si", 0.1667, 0.6667, 0.169], ["Si", 0.3333, 0.0, 0.169], ["Si", 0.1667, 0.1667, 0.169], ["Si", 0.3333, 0.5, 0.169], ["Si", 0.5, 0.8333, 0.169], ["Si", 0.5, 0.3333, 0.169], ["Si", 0.6667, 0.6667, 0.169], ["Si", 0.8333, 0.0, 0.169], ["Si", 0.6667, 0.1667, 0.169], ["Si", 0.8333, 0.5, 0.169], ["Si", 0.0, 0.8333, 0.169], ["Si", 0.0, 0.3333, 0.169], ["C", 1.0, 0.5, 0.183], ["C", 0.1667, 0.8333, 0.183], ["C", 0.0, 0.0, 0.183], ["C", 0.1667, 0.3333, 0.183], ["C", 0.3333, 0.6667, 0.183], ["C", 0.3333, 0.1667, 0.183], ["C", 0.5, 0.5, 0.183], ["C", 0.6667, 0.8333, 0.183], ["C", 0.5, 1.0, 0.183], ["C", 0.6667, 0.3333, 0.183], ["C", 0.8333, 0.6667, 0.183], ["C", 0.8333, 0.1667, 0.183], ["Si", 1.0, 0.5, 0.2254], ["Si", 0.1667, 0.8333, 0.2254], ["Si", 0.0, 0.0, 0.2254], ["Si", 0.1667, 0.3333, 0.2254], ["Si", 0.3333, 0.6667, 0.2254], ["Si", 0.3333, 0.1667, 0.2254], ["Si", 0.5, 0.5, 0.2254], ["Si", 0.6667, 0.8333, 0.2254], ["Si", 0.5, 1.0, 0.2254], ["Si", 0.6667, 0.3333, 0.2254], ["Si", 0.8333, 0.6667, 0.2254], ["Si", 0.8333, 0.1667, 0.2254], ["C", 0.1667, 0.6667, 0.2395], ["C", 0.3333, 0.0, 0.2395], ["C", 0.1667, 0.1667, 0.2395], ["C", 0.3333, 0.5, 0.2395], ["C", 0.5, 0.8333, 0.2395], ["C", 0.5, 0.3333, 0.2395], ["C", 0.6667, 0.6667, 0.2395], ["C", 0.8333, 0.0, 0.2395], ["C", 0.6667, 0.1667, 0.2395], ["C", 0.8333, 0.5, 0.2395], ["C", 0.0, 0.8333, 0.2395], ["C", 0.0, 0.3333, 0.2395], ["H", 0.1667, 0.6667, 0.2634], ["H", 0.3333, 0.0, 0.2634], ["H", 0.1667, 0.1667, 0.2634], ["H", 0.3333, 0.5, 0.2634], ["H", 0.5, 0.8333, 0.2634], ["H", 0.5, 0.3333, 0.2634], ["H", 0.6667, 0.6667, 0.2634], ["H", 0.8333, 0.0, 0.2634], ["H", 0.6667, 0.1667, 0.2634], ["H", 0.8333, 0.5, 0.2634], ["H", 0.0, 0.8333, 0.2634], ["H", 0.0, 0.3333, 0.2634], ["Al", 0.9199, 0.0667, 0.8347], ["O", 0.4526, 0.3155, 0.7973], ["Al", 0.5155, 0.3294, 0.9426], ["O", 0.5797, 0.6673, 0.843], ["O", 0.3549, 0.8463, 0.697], ["O", 0.1434, 0.8285, 0.6501], ["Al", 0.482, 0.3314, 0.6741], ["Al", 0.9708, 0.6759, 0.8777], ["O", 0.3601, 0.0457, 0.7468], ["O", 0.6534, 0.3172, 0.9635], ["O", 0.8458, 0.2114, 0.9651], ["O", 0.0393, 0.0869, 0.8685], ["O", 0.5218, 0.6903, 0.9075], ["O", 0.5958, 0.9568, 0.874], ["O", 0.3165, 0.1286, 0.863], ["Al", 0.5102, 0.4833, 0.8233], ["O", 0.792, 0.6463, 0.87], ["O", 0.1601, 0.7149, 0.742], ["Al", 0.5033, 0.5412, 0.72], ["O", 0.1468, 0.9721, 0.9166], ["O", 0.446, 0.1831, 0.9155], ["Al", 0.7404, 0.5555, 0.7699], ["O", 0.848, 0.8276, 0.6936], ["O", 0.3649, 0.6787, 0.6499], ["O", 0.025, 0.6897, 0.9152], ["O", 0.0836, 0.8405, 0.8585], ["O", 0.3615, 0.3932, 0.6974], ["Al", 0.6889, 0.6869, 0.6734], ["In", 0.7434, 0.9273, 0.7646], ["Al", 0.1797, 0.6883, 0.9363], ["O", 0.3413, 0.7191, 0.8652], ["Al", 0.7608, 0.7093, 0.8352], ["O", 0.8573, 0.6745, 0.7422], ["O", 0.5197, 0.9901, 0.6498], ["In", 0.3554, 0.5113, 0.9316], ["Al", 0.1769, 0.5606, 0.8721], ["O", 0.7221, 0.0143, 0.9248], ["O", 0.8582, 0.1912, 0.6518], ["Al", 0.3332, 0.5148, 0.6714], ["O", 0.7242, 0.2434, 0.9092], ["O", 0.028, 0.238, 0.7019], ["O", 0.3431, 0.2049, 0.6495], ["Al", 0.7347, 0.17, 0.8253], ["Al", 0.239, 0.0871, 0.7661], ["O", 0.0112, 0.552, 0.8596], ["O", 0.2441, 0.2462, 0.7526], ["O", 0.2792, 0.0463, 0.8036], ["O", 0.842, 0.3386, 0.8076], ["O", 0.6609, 0.822, 0.6497], ["O", 0.8304, 0.6835, 0.6491], ["O", 0.0208, 0.5065, 0.9617], ["O", 0.477, 0.1795, 0.6956], ["O", 0.2863, 0.3246, 0.9025], ["Al", 0.4196, 0.1909, 0.8281], ["O", 0.1793, 0.3729, 0.6497], ["O", 0.0498, 0.1985, 0.811], ["O", 0.5212, 0.6785, 0.6941], ["O", 0.9624, 0.971, 0.9615], ["Al", 0.4287, 0.2934, 0.8868], ["O", 0.5683, 0.4569, 0.9109], ["O", 0.864, 0.6816, 0.9637], ["Al", 0.3366, 0.0052, 0.7073], ["O", 0.001, 0.4895, 0.6498], ["Al", 0.0089, 0.3487, 0.9422], ["Al", 0.1463, 0.005, 0.8775], ["In", 0.485, 0.0245, 0.7789], ["O", 0.8481, 0.1734, 0.8554], ["O", 0.7275, 0.0025, 0.8143], ["Al", 0.1654, 0.379, 0.8187], ["O", 0.1846, 0.5213, 0.6954], ["In", 0.6666, 0.1814, 0.6812], ["O", 0.3155, 0.6606, 0.9622], ["O", 0.6497, 0.5166, 0.6966], ["O", 0.3383, 0.8545, 0.9188], ["O", 0.0047, 0.9903, 0.6508], ["O", 0.6873, 0.1008, 0.7596], ["O", 0.3463, 0.1608, 0.9637], ["O", 0.9796, 0.2471, 0.9098], ["O", 0.7541, 0.418, 0.7498], ["O", 0.1434, 0.9317, 0.7057], ["O", 0.8227, 0.7998, 0.9167], ["Al", 0.8174, 0.5208, 0.7139], ["O", 0.071, 0.9256, 0.7651], ["Al", 0.0079, 0.3716, 0.6773], ["In", 0.5199, 0.8256, 0.8337], ["O", 0.076, 0.3934, 0.754], ["Al", 0.7891, 0.9116, 0.9405], ["Al", 0.9875, 0.8151, 0.9368], ["O", 0.5652, 0.5139, 0.7544], ["Al", 0.1768, 0.6847, 0.7024], ["O", 0.5513, 0.1295, 0.8218], ["Al", 0.4597, 0.8195, 0.8965], ["Al", 0.0065, 0.8288, 0.6741], ["Al", 0.6778, 0.1532, 0.9429], ["Al", 0.5115, 0.8446, 0.676], ["O", 0.954, 0.6472, 0.8027], ["O", 0.6894, 0.5787, 0.8064], ["O", 0.6683, 0.9939, 0.6957], ["O", 0.5065, 0.3679, 0.8515], ["Al", 0.1134, 0.2602, 0.8856], ["O", 0.4803, 0.463, 0.9638], ["O", 0.8889, 0.886, 0.8253], ["In", 0.0703, 0.8658, 0.8108], ["O", 0.4201, 0.8102, 0.7914], ["O", 0.3495, 0.4717, 0.8052], ["In", 0.8785, 0.0323, 0.6846], ["In", 0.8597, 0.3074, 0.758], ["Al", 0.042, 0.7976, 0.7362], ["Al", 0.6665, 0.6438, 0.8999], ["O", 0.6407, 0.3301, 0.6504], ["O", 0.1669, 0.4003, 0.8583], ["Al", 0.1786, 0.3481, 0.7278], ["O", 0.5144, 0.0276, 0.963], ["O", 0.1375, 0.5262, 0.8097], ["Al", 0.39, 0.4012, 0.7713], ["O", 0.6531, 0.8129, 0.9657], ["O", 0.1775, 0.5426, 0.9127], ["O", 0.502, 0.5074, 0.6492], ["O", 0.1707, 0.8366, 0.9625], ["O", 0.851, 0.3654, 0.7005], ["Al", 0.9724, 0.5126, 0.8201], ["In", 0.2456, 0.6183, 0.7696], ["Al", 0.3208, 0.0131, 0.9337], ["O", 0.1585, 0.3478, 0.962], ["O", 0.995, 0.6659, 0.6976], ["O", 0.3435, 0.5165, 0.7445], ["Al", 0.7653, 0.1234, 0.8912]]}, "structure_after_r2scan": {"lattice_angstrom": [[9.228, 5.328, 0.0], [-9.228, 5.328, 0.0], [0.0, 0.0, 44.691]], "sites_fractional": [["Si", 0.0009, 0.4996, 0.6145], ["Si", 0.1637, 0.8327, 0.6148], ["Si", 0.0021, 0.9989, 0.6144], ["Si", 0.1685, 0.3387, 0.6136], ["Si", 0.3378, 0.6697, 0.6133], ["Si", 0.3342, 0.1727, 0.6144], ["Si", 0.5008, 0.501, 0.6121], ["Si", 0.6664, 0.8324, 0.6131], ["Si", 0.5026, 0.9992, 0.6139], ["Si", 0.6633, 0.3346, 0.6142], ["Si", 0.8338, 0.6684, 0.6128], ["Si", 0.8385, 0.1717, 0.6143], ["C", 0.1682, 0.6673, 0.6003], ["C", 0.3337, 0.0012, 0.6011], ["C", 0.165, 0.168, 0.5999], ["C", 0.3348, 0.5019, 0.5987], ["C", 0.5014, 0.8342, 0.5986], ["C", 0.5002, 0.3351, 0.5983], ["C", 0.6668, 0.6671, 0.5985], ["C", 0.8341, 0.0013, 0.6006], ["C", 0.6686, 0.1687, 0.6004], ["C", 0.833, 0.4999, 0.6001], ["C", 0.9998, 0.8336, 0.5986], ["C", 0.0009, 0.334, 0.5988], ["Si", 0.1672, 0.6671, 0.5577], ["Si", 0.3335, 0.0004, 0.558], ["Si", 0.1664, 0.1671, 0.5576], ["Si", 0.3337, 0.5005, 0.5568], ["Si", 0.5003, 0.8336, 0.5568], ["Si", 0.5004, 0.3339, 0.5568], ["Si", 0.6669, 0.6669, 0.5567], ["Si", 0.8339, 0.0007, 0.5576], ["Si", 0.6675, 0.1675, 0.5576], ["Si", 0.8335, 0.5001, 0.5576], ["Si", 0.0004, 0.8338, 0.557], ["Si", 0.0003, 0.3335, 0.5571], ["C", 0.1667, 0.5, 0.5429], ["C", 0.3333, 0.8333, 0.5429], ["C", 0.1667, 1.0, 0.5429], ["C", 0.3333, 0.3333, 0.5429], ["C", 0.5, 0.6667, 0.5429], ["C", 0.5, 0.1667, 0.5429], ["C", 0.6667, 0.5, 0.5429], ["C", 0.8333, 0.8333, 0.5429], ["C", 0.6667, 1.0, 0.5429], ["C", 0.8333, 0.3333, 0.5429], ["C", 0.0, 0.6667, 0.5429], ["C", 0.0, 0.1667, 0.5429], ["Si", 0.1667, 0.5, 0.5005], ["Si", 0.3333, 0.8333, 0.5005], ["Si", 0.1667, 1.0, 0.5005], ["Si", 0.3333, 0.3333, 0.5005], ["Si", 0.5, 0.6667, 0.5005], ["Si", 0.5, 0.1667, 0.5005], ["Si", 0.6667, 0.5, 0.5005], ["Si", 0.8333, 0.8333, 0.5005], ["Si", 0.6667, 1.0, 0.5005], ["Si", 0.8333, 0.3333, 0.5005], ["Si", 0.0, 0.6667, 0.5005], ["Si", 0.0, 0.1667, 0.5005], ["C", 0.1667, 0.6667, 0.4864], ["C", 0.3333, 0.0, 0.4864], ["C", 0.1667, 0.1667, 0.4864], ["C", 0.3333, 0.5, 0.4864], ["C", 0.5, 0.8333, 0.4864], ["C", 0.5, 0.3333, 0.4864], ["C", 0.6667, 0.6667, 0.4864], ["C", 0.8333, 0.0, 0.4864], ["C", 0.6667, 0.1667, 0.4864], ["C", 0.8333, 0.5, 0.4864], ["C", 0.0, 0.8333, 0.4864], ["C", 0.0, 0.3333, 0.4864], ["Si", 0.1667, 0.6667, 0.4442], ["Si", 0.3333, 0.0, 0.4442], ["Si", 0.1667, 0.1667, 0.4442], ["Si", 0.3333, 0.5, 0.4442], ["Si", 0.5, 0.8333, 0.4442], ["Si", 0.5, 0.3333, 0.4442], ["Si", 0.6667, 0.6667, 0.4442], ["Si", 0.8333, 0.0, 0.4442], ["Si", 0.6667, 0.1667, 0.4442], ["Si", 0.8333, 0.5, 0.4442], ["Si", 0.0, 0.8333, 0.4442], ["Si", 0.0, 0.3333, 0.4442], ["C", 1.0, 0.5, 0.4302], ["C", 0.1667, 0.8333, 0.4302], ["C", 0.0, 0.0, 0.4302], ["C", 0.1667, 0.3333, 0.4302], ["C", 0.3333, 0.6667, 0.4302], ["C", 0.3333, 0.1667, 0.4302], ["C", 0.5, 0.5, 0.4302], ["C", 0.6667, 0.8333, 0.4302], ["C", 0.5, 1.0, 0.4302], ["C", 0.6667, 0.3333, 0.4302], ["C", 0.8333, 0.6667, 0.4302], ["C", 0.8333, 0.1667, 0.4302], ["Si", 1.0, 0.5, 0.3878], ["Si", 0.1667, 0.8333, 0.3878], ["Si", 0.0, 0.0, 0.3878], ["Si", 0.1667, 0.3333, 0.3878], ["Si", 0.3333, 0.6667, 0.3878], ["Si", 0.3333, 0.1667, 0.3878], ["Si", 0.5, 0.5, 0.3878], ["Si", 0.6667, 0.8333, 0.3878], ["Si", 0.5, 1.0, 0.3878], ["Si", 0.6667, 0.3333, 0.3878], ["Si", 0.8333, 0.6667, 0.3878], ["Si", 0.8333, 0.1667, 0.3878], ["C", 0.1667, 0.6667, 0.3737], ["C", 0.3333, 0.0, 0.3737], ["C", 0.1667, 0.1667, 0.3737], ["C", 0.3333, 0.5, 0.3737], ["C", 0.5, 0.8333, 0.3737], ["C", 0.5, 0.3333, 0.3737], ["C", 0.6667, 0.6667, 0.3737], ["C", 0.8333, 0.0, 0.3737], ["C", 0.6667, 0.1667, 0.3737], ["C", 0.8333, 0.5, 0.3737], ["C", 0.0, 0.8333, 0.3737], ["C", 0.0, 0.3333, 0.3737], ["H", 0.1667, 0.6667, 0.3498], ["H", 0.3333, 0.0, 0.3498], ["H", 0.1667, 0.1667, 0.3498], ["H", 0.3333, 0.5, 0.3498], ["H", 0.5, 0.8333, 0.3498], ["H", 0.5, 0.3333, 0.3498], ["H", 0.6667, 0.6667, 0.3498], ["H", 0.8333, 0.0, 0.3498], ["H", 0.6667, 0.1667, 0.3498], ["H", 0.8333, 0.5, 0.3498], ["H", 0.0, 0.8333, 0.3498], ["H", 0.0, 0.3333, 0.3498], ["Si", 0.0012, 0.5007, 0.9989], ["Si", 0.1658, 0.8328, 0.0003], ["Si", 0.9918, 0.994, 0.9982], ["Si", 0.1655, 0.3339, 0.9988], ["Si", 0.3304, 0.6654, 0.9988], ["Si", 0.3318, 0.1624, 0.0001], ["Si", 0.4974, 0.4935, 0.0004], ["Si", 0.6608, 0.8265, 0.0009], ["Si", 0.5006, 0.0012, 0.9993], ["Si", 0.6649, 0.3301, 0.0003], ["Si", 0.8367, 0.6665, 0.999], ["Si", 0.8354, 0.1728, 0.0012], ["C", 0.165, 0.6662, 0.0137], ["C", 0.3325, 0.9973, 0.0141], ["C", 0.1627, 0.1639, 0.0118], ["C", 0.3327, 0.4994, 0.0132], ["C", 0.4961, 0.8318, 0.0135], ["C", 0.4983, 0.3292, 0.0147], ["C", 0.6658, 0.6611, 0.0139], ["C", 0.8302, 0.0001, 0.0133], ["C", 0.6662, 0.1656, 0.0146], ["C", 0.8328, 0.4972, 0.0131], ["C", 0.0005, 0.8345, 0.0141], ["C", 0.0025, 0.3357, 0.0144], ["Si", 0.1663, 0.6666, 0.056], ["Si", 0.3333, 0.9994, 0.0562], ["Si", 0.1656, 0.166, 0.0554], ["Si", 0.3333, 0.5001, 0.0558], ["Si", 0.4988, 0.8331, 0.0559], ["Si", 0.5001, 0.3328, 0.0565], ["Si", 0.6667, 0.6652, 0.056], ["Si", 0.8332, 0.0003, 0.0559], ["Si", 0.6665, 0.1663, 0.0565], ["Si", 0.8334, 0.4996, 0.0557], ["Si", 0.0004, 0.834, 0.0561], ["Si", 0.0009, 0.3343, 0.0563], ["C", 0.1667, 0.5, 0.0703], ["C", 0.3333, 0.8333, 0.0703], ["C", 0.1667, 1.0, 0.0703], ["C", 0.3333, 0.3333, 0.0703], ["C", 0.5, 0.6667, 0.0703], ["C", 0.5, 0.1667, 0.0703], ["C", 0.6667, 0.5, 0.0703], ["C", 0.8333, 0.8333, 0.0703], ["C", 0.6667, 1.0, 0.0703], ["C", 0.8333, 0.3333, 0.0703], ["C", 0.0, 0.6667, 0.0703], ["C", 0.0, 0.1667, 0.0703], ["Si", 0.1667, 0.5, 0.1127], ["Si", 0.3333, 0.8333, 0.1127], ["Si", 0.1667, 1.0, 0.1127], ["Si", 0.3333, 0.3333, 0.1127], ["Si", 0.5, 0.6667, 0.1127], ["Si", 0.5, 0.1667, 0.1127], ["Si", 0.6667, 0.5, 0.1127], ["Si", 0.8333, 0.8333, 0.1127], ["Si", 0.6667, 1.0, 0.1127], ["Si", 0.8333, 0.3333, 0.1127], ["Si", 0.0, 0.6667, 0.1127], ["Si", 0.0, 0.1667, 0.1127], ["C", 0.1667, 0.6667, 0.1268], ["C", 0.3333, 0.0, 0.1268], ["C", 0.1667, 0.1667, 0.1268], ["C", 0.3333, 0.5, 0.1268], ["C", 0.5, 0.8333, 0.1268], ["C", 0.5, 0.3333, 0.1268], ["C", 0.6667, 0.6667, 0.1268], ["C", 0.8333, 0.0, 0.1268], ["C", 0.6667, 0.1667, 0.1268], ["C", 0.8333, 0.5, 0.1268], ["C", 0.0, 0.8333, 0.1268], ["C", 0.0, 0.3333, 0.1268], ["Si", 0.1667, 0.6667, 0.169], ["Si", 0.3333, 0.0, 0.169], ["Si", 0.1667, 0.1667, 0.169], ["Si", 0.3333, 0.5, 0.169], ["Si", 0.5, 0.8333, 0.169], ["Si", 0.5, 0.3333, 0.169], ["Si", 0.6667, 0.6667, 0.169], ["Si", 0.8333, 0.0, 0.169], ["Si", 0.6667, 0.1667, 0.169], ["Si", 0.8333, 0.5, 0.169], ["Si", 0.0, 0.8333, 0.169], ["Si", 0.0, 0.3333, 0.169], ["C", 1.0, 0.5, 0.183], ["C", 0.1667, 0.8333, 0.183], ["C", 0.0, 0.0, 0.183], ["C", 0.1667, 0.3333, 0.183], ["C", 0.3333, 0.6667, 0.183], ["C", 0.3333, 0.1667, 0.183], ["C", 0.5, 0.5, 0.183], ["C", 0.6667, 0.8333, 0.183], ["C", 0.5, 1.0, 0.183], ["C", 0.6667, 0.3333, 0.183], ["C", 0.8333, 0.6667, 0.183], ["C", 0.8333, 0.1667, 0.183], ["Si", 1.0, 0.5, 0.2254], ["Si", 0.1667, 0.8333, 0.2254], ["Si", 0.0, 0.0, 0.2254], ["Si", 0.1667, 0.3333, 0.2254], ["Si", 0.3333, 0.6667, 0.2254], ["Si", 0.3333, 0.1667, 0.2254], ["Si", 0.5, 0.5, 0.2254], ["Si", 0.6667, 0.8333, 0.2254], ["Si", 0.5, 1.0, 0.2254], ["Si", 0.6667, 0.3333, 0.2254], ["Si", 0.8333, 0.6667, 0.2254], ["Si", 0.8333, 0.1667, 0.2254], ["C", 0.1667, 0.6667, 0.2395], ["C", 0.3333, 0.0, 0.2395], ["C", 0.1667, 0.1667, 0.2395], ["C", 0.3333, 0.5, 0.2395], ["C", 0.5, 0.8333, 0.2395], ["C", 0.5, 0.3333, 0.2395], ["C", 0.6667, 0.6667, 0.2395], ["C", 0.8333, 0.0, 0.2395], ["C", 0.6667, 0.1667, 0.2395], ["C", 0.8333, 0.5, 0.2395], ["C", 0.0, 0.8333, 0.2395], ["C", 0.0, 0.3333, 0.2395], ["H", 0.1667, 0.6667, 0.2634], ["H", 0.3333, 0.0, 0.2634], ["H", 0.1667, 0.1667, 0.2634], ["H", 0.3333, 0.5, 0.2634], ["H", 0.5, 0.8333, 0.2634], ["H", 0.5, 0.3333, 0.2634], ["H", 0.6667, 0.6667, 0.2634], ["H", 0.8333, 0.0, 0.2634], ["H", 0.6667, 0.1667, 0.2634], ["H", 0.8333, 0.5, 0.2634], ["H", 0.0, 0.8333, 0.2634], ["H", 0.0, 0.3333, 0.2634], ["Al", 0.9227, 0.056, 0.8353], ["O", 0.4485, 0.302, 0.797], ["Al", 0.5086, 0.3197, 0.9433], ["O", 0.572, 0.6559, 0.8418], ["O", 0.3486, 0.8381, 0.6967], ["O", 0.1386, 0.8218, 0.6503], ["Al", 0.4795, 0.3243, 0.6739], ["Al", 0.9647, 0.6642, 0.8781], ["O", 0.3487, 0.0353, 0.746], ["O", 0.6511, 0.3122, 0.9633], ["O", 0.8435, 0.2086, 0.9646], ["O", 0.0379, 0.0758, 0.869], ["O", 0.5172, 0.6793, 0.9078], ["O", 0.5905, 0.9445, 0.8741], ["O", 0.3135, 0.1166, 0.8632], ["Al", 0.5061, 0.4718, 0.8232], ["O", 0.7858, 0.636, 0.8706], ["O", 0.1538, 0.7045, 0.7416], ["Al", 0.498, 0.5306, 0.72], ["O", 0.1457, 0.9647, 0.9169], ["O", 0.4445, 0.1731, 0.9159], ["Al", 0.7348, 0.542, 0.7702], ["O", 0.841, 0.8186, 0.694], ["O", 0.3629, 0.6739, 0.6502], ["O", 0.0209, 0.6816, 0.9154], ["O", 0.0779, 0.8285, 0.8586], ["O", 0.3552, 0.3848, 0.6974], ["Al", 0.6824, 0.6784, 0.6731], ["In", 0.6751, 0.8994, 0.7686], ["Al", 0.1735, 0.6786, 0.9373], ["O", 0.334, 0.7065, 0.8661], ["Al", 0.7534, 0.6974, 0.8359], ["O", 0.8495, 0.6621, 0.7425], ["O", 0.5188, 0.9857, 0.65], ["In", 0.3502, 0.5027, 0.9327], ["Al", 0.1693, 0.5477, 0.8731], ["O", 0.7178, 0.0066, 0.9247], ["O", 0.8549, 0.1857, 0.6519], ["Al", 0.3306, 0.5091, 0.6712], ["O", 0.7233, 0.2372, 0.9085], ["O", 0.0244, 0.2286, 0.7012], ["O", 0.34, 0.2007, 0.6496], ["Al", 0.7313, 0.1582, 0.825], ["Al", 0.2268, 0.0744, 0.7657], ["O", 0.0056, 0.5404, 0.8595], ["O", 0.2376, 0.2351, 0.7523], ["O", 0.2759, 0.0324, 0.8031], ["O", 0.8399, 0.3245, 0.8069], ["O", 0.6578, 0.8177, 0.65], ["O", 0.8268, 0.6786, 0.6493], ["O", 0.0197, 0.5039, 0.9617], ["O", 0.4725, 0.171, 0.6955], ["O", 0.284, 0.3157, 0.9027], ["Al", 0.4155, 0.1816, 0.8288], ["O", 0.1753, 0.3686, 0.6497], ["O", 0.0522, 0.1863, 0.8115], ["O", 0.516, 0.6702, 0.6945], ["O", 0.9609, 0.9665, 0.9614], ["Al", 0.4267, 0.2834, 0.8874], ["O", 0.565, 0.4465, 0.9112], ["O", 0.863, 0.6772, 0.9638], ["Al", 0.3299, 0.9969, 0.7066], ["O", 0.9972, 0.4837, 0.6501], ["Al", 0.008, 0.3463, 0.9415], ["Al", 0.1444, 0.993, 0.878], ["In", 0.4677, 0.0219, 0.78], ["O", 0.8416, 0.1548, 0.8549], ["O", 0.7222, 0.9886, 0.8132], ["Al", 0.1627, 0.3678, 0.8191], ["O", 0.1807, 0.5138, 0.6954], ["In", 0.6626, 0.1735, 0.6804], ["O", 0.3126, 0.6556, 0.9622], ["O", 0.6431, 0.5063, 0.6967], ["O", 0.3333, 0.8433, 0.9191], ["O", 0.9999, 0.983, 0.6509], ["O", 0.671, 0.0889, 0.7593], ["O", 0.3442, 0.1576, 0.9638], ["O", 0.9748, 0.2366, 0.9095], ["O", 0.7449, 0.4041, 0.7497], ["O", 0.1361, 0.9217, 0.7057], ["O", 0.8201, 0.7934, 0.9169], ["Al", 0.8104, 0.5098, 0.7138], ["O", 0.0609, 0.9122, 0.7653], ["Al", 0.0068, 0.3626, 0.6764], ["In", 0.5107, 0.8128, 0.8352], ["O", 0.0691, 0.3792, 0.7533], ["Al", 0.788, 0.9069, 0.9407], ["Al", 0.9865, 0.8102, 0.9374], ["O", 0.56, 0.5054, 0.7548], ["Al", 0.1705, 0.6761, 0.7017], ["O", 0.5475, 0.1187, 0.8226], ["Al", 0.4564, 0.8102, 0.8976], ["Al", 0.9991, 0.8204, 0.6737], ["Al", 0.6744, 0.1516, 0.9429], ["Al", 0.5067, 0.8371, 0.6757], ["O", 0.9528, 0.6336, 0.8017], ["O", 0.687, 0.5662, 0.8069], ["O", 0.6629, 0.9846, 0.6965], ["O", 0.5007, 0.357, 0.8516], ["Al", 0.1113, 0.2491, 0.8862], ["O", 0.4785, 0.4581, 0.9639], ["O", 0.8825, 0.8734, 0.8255], ["In", 0.0628, 0.8509, 0.8109], ["O", 0.4386, 0.8066, 0.7883], ["O", 0.3452, 0.4581, 0.8053], ["In", 0.8721, 0.023, 0.6835], ["In", 0.8528, 0.2946, 0.7554], ["Al", 0.0336, 0.786, 0.7358], ["Al", 0.6637, 0.6343, 0.9015], ["O", 0.638, 0.3251, 0.6506], ["O", 0.1594, 0.3882, 0.8587], ["Al", 0.175, 0.3378, 0.7268], ["O", 0.5095, 0.0233, 0.9626], ["O", 0.1361, 0.5158, 0.8094], ["Al", 0.3839, 0.3886, 0.7712], ["O", 0.6512, 0.8086, 0.9656], ["O", 0.1668, 0.5277, 0.9135], ["O", 0.5003, 0.5044, 0.6495], ["O", 0.1694, 0.8331, 0.9625], ["O", 0.8472, 0.3553, 0.7011], ["Al", 0.9687, 0.4991, 0.8198], ["In", 0.2345, 0.6017, 0.7683], ["Al", 0.3195, 0.0036, 0.9349], ["O", 0.1556, 0.3433, 0.9618], ["O", 0.9876, 0.6563, 0.6978], ["O", 0.3377, 0.5048, 0.7446], ["Al", 0.7675, 0.1173, 0.8918]]}, "definitions": "The barrier for holes is the channel's valence edge less the insulator's, and that for electrons is the insulator's conduction edge less the channel's. By our own rule, the glass's valence edge passes over one filled level for every 20 anions, which in oxides usually puts it 0.2 to 0.7 eV under the highest, and with nitrogen can put it further. Its conduction edge passes over up to as many empty levels that are spread over fewer than ten atoms.", "run_times": ["r²SCAN and HSE06 on the channel's crystal (8 atoms): 8 s on 16 vCPUs (Intel Xeon).", "melt, quench and vibrations of the glass with PET-MAD, 6 runs (125 atoms): 2,620 to 3,454 s each on 4 vCPUs (AMD EPYC).", "r²SCAN relaxation of the glass in the DFT code, 6 runs (125 atoms): 129 to 639 s each on 16 vCPUs (AMD EPYC, Intel Xeon).", "levels of the glass in the DFT code, once with HSE06 and twice with dielectric-dependent PBE0, 6 runs (125 atoms): 150 to 293 s each on 16 vCPUs (AMD EPYC, Intel Xeon).", "melt and quench of the insulator on the channel with PET-MAD, 10 runs (295 atoms): 730 to 3,241 s each on 16 vCPUs (AMD EPYC, Intel Xeon).", "r²SCAN relaxation of the stack in the DFT code, 10 runs (391 atoms): 128 to 475 s each on 16 vCPUs (AMD EPYC, Intel Xeon)."]}